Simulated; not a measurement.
{"molecule": "HfOBr2", "what": "How dibromooxohafnium ionises, takes up an electron and breaks into ions, in the gas", "formula": "Br2HfO", "about": "Each species is calculated as one molecule in vacuum, in its lowest form found. Molecules are chosen to fill series, and some have never been made.", "series": ["The ions of MOBr2, in the gas", "The ions of Hf(O)X2, in the gas", "The ions of HfOBrₙ, in the gas", "Ions by the loss of O from MOBr2, in the gas", "Ions by the loss of O from Hf(O)X2, in the gas", "Ions by the loss of O from HfOBrₙ, in the gas", "Ions by the loss of Br from MOBr2, in the gas", "Ions by the loss of X from Hf(O)X2, in the gas"], "method": {"program": "PySCF 2.15.1, with density fitting. Our own code converges most of its orbitals, by direct minimisation, moves the atoms, and does some of its sums in a faster order.", "structures": "Relaxed in ωB97X-D3(BJ) and def2-TZVP (def2-SVP on C and H past 12 atoms), with core potentials beyond Kr, and with diffuse s and p functions for an anion. Differences of its forces gave the harmonic vibrations. Hirshfeld's charges and spins rest on spherical, spin-restricted Hartree–Fock atoms in their ground configurations, with fractional fillings.", "search": "A neutral's shapes, conformers and spins were searched with the learned potential OrbMol-v2, and then with DFT. Each ion was relaxed in its likely spins, first in def2-SVP, from the neutral's structure, from forms that the potential proposed and, with up to 8 atoms, from stretched and bent ones. It's the lowest form that any start reached, even if its bonds changed. Other isomers weren't searched for, and may lie lower.", "energies": "Differences of single points on those structures, with all electrons and scalar relativity (X2C), in x2c-TZVPPall with diffuse s, p and d functions (on H, x2c-TZVPall with a diffuse s). Each electronic state is the lowest found in ωB97X-D3(BJ), and the other methods start from it. Open shells are unrestricted, and so is a singlet where that was found to lower it. The main method is ωB97M-V, whose VV10 term is added after convergence, and B2GP-PLYP is a double hybrid. Each species has the spin that is lowest in ωB97M-V, unless all three other functionals put another lower. PBE0, and r²SCAN more so, tend to spread a hole or an extra electron too widely, which makes such ions too stable. An anion counts only if it holds its electron, in ωB97M-V and at its own structure, since the energy of one that doesn't depends on the basis.", "CCSD(T)": "On BHandHLYP's determinant of the same state, in x2c-QZVPPall with diffuse s to f functions (on H, x2c-TZVPPall with diffuse s and p). The empty orbitals are cut to the natural ones with fillings over about 10⁻⁴, and MP2 adds the rest. The valence is correlated, with the outer core of groups 1 to 12 and the filled d shell of groups 13 and 14. It isn't extrapolated to a complete basis.", "shared_terms": "Every method's value includes the same spin–orbit shift, from two-component X2C with Boettger's screening, in a split-valence basis, with 30% exact and 70% non-collinear Slater exchange, whose spin part is scaled where a transition metal's spin would otherwise change. In tests that scaling itself lowered a state by up to 0.14 eV (2% of an ionisation energy), and which states had it isn't recorded. The shift can also miss much of a degenerate level's lowering, which matters most in small radicals of heavy metals. Adiabatic values and thresholds are for 0 K, with the same unscaled zero-point energies. Vertical ones have none. An affinity is positive where the anion lies below the neutral.", "neutrals_whose_search_was_refined_in_PBE0-D3(BJ)_in_dft": ["HfBr2"]}, "checks_against_measurements": ["On 24 measured vertical ionisation energies of transition metals' compounds (d⁰ and d¹⁰ halides and oxides, metallocenes and two carbonyls), ωB97M-V is off by a mean of 0.22 eV (2.3%), which passes the limit of 5% that was set beforehand, as do its trends. It had no case like this one, so this counts as unchecked.", "On 23 measured adiabatic ionisation energies of transition metals' compounds (small oxides, carbonyls, Cp compounds and three monofluorides), ωB97M-V is off by a mean of 0.22 eV (2.9%), which passes the limit of 5% that was set beforehand, as do its trends. It had no case like this one, so this counts as unchecked.", "On 36 measured adiabatic electron affinities of transition metals' compounds (mostly oxides and carbonyls, with only two halides), ωB97M-V is off by a mean of 0.20 eV (9.8%), which passes the limit of 12% that was set beforehand, as do its trends. It had no case like this one, so this counts as unchecked.", "On 14 measured vertical detachment energies (two thirds of them of metal halides' closed-shell anions), ωB97M-V is off by a mean of 0.13 eV (2.7%), but that is too few to judge. It gave no value for 1 more. Its mean signed error is -2.0%, and its largest is 0.22 eV. Its differences between related molecules are 17% off, and 5 of the 5 that are clearly not zero have the right sign. The other methods' mean errors are PBE0-D3(BJ) 11.1% on 14, r²SCAN-D4 15.0% on 14, B2GP-PLYP-D3(BJ) 5.4% on 14, CCSD(T) 1.2% on 14.", "On 16 measured thresholds of dissociative ionisation (of halomethanes, three hydrides and three carbonyls), ωB97M-V is off by a mean of 0.25 eV (2.1%), which passes the limit of 3% that was set beforehand, as do its trends. It had no case like this one, so this counts as unchecked.", "Vertical affinities and the other thresholds have no check of their own."], "check_of_the_search": "120 of these molecules, of up to 25 atoms, were drawn at random and calculated again from other starts, with twice the search. Of 63 main-group ones, 59 kept their ionisation energies and adiabatic affinity within 0.05 eV (about 0.5% of an ionisation energy), and in 1 a value changed by over 0.2 eV or only one search found the ion. Of 57 with a transition metal, 54 kept their ionisation energies and adiabatic affinity within 0.05 eV (about 0.5% of an ionisation energy), and in none a value changed by over 0.2 eV or only one search found the ion.", "check_in_a_second_code": "Psi4 1.11 repeated ωB97M-V's single points for 56 small molecules drawn at random, from its own first guess and with no search for the electronic state. Of 99 adiabatic ionisation energies and affinities, 88 agree within 0.02 eV (about 0.2% of an ionisation energy, or 1% of an affinity), and 9 differ by over 0.1 eV. In 8 of those Psi4's total energies are the higher, as they would be if it stopped in a higher state. The median difference is 0.3 meV. ", "doubts": ["Some of these results are doubtful; see the notes after them."], "ionisation": {"vertical_ionisation_energy": {"eV": {"ωB97M-V": 10.86, "PBE0-D3(BJ)": 10.41, "r²SCAN-D4": 10.19, "B2GP-PLYP-D3(BJ)": 11.1, "CCSD(T)": 10.96}, "agreement": "They agree on its sign, and span 0.91 eV (8% of ωB97M-V's).", "of_which_eV": {"spin–orbit": -0.03}}, "adiabatic_ionisation_energy": {"eV": {"ωB97M-V": 10.21, "PBE0-D3(BJ)": 10.0, "r²SCAN-D4": 9.93, "B2GP-PLYP-D3(BJ)": 10.35, "CCSD(T)": 10.36}, "agreement": "They agree on its sign, and span 0.43 eV (4% of ωB97M-V's).", "of_which_eV": {"zero-point": -0.01, "spin–orbit": -0.01}}, "the_ion's_relaxation_from_the_neutral's_structure_in_ωB97M-V_eV": -0.66, "the_orbital_that_is_emptied_in_ωB97M-V": {"percent_on": {"O 2p": 53, "Br 4p": 43}, "rms_radius_Å": 2.2, "without_that_electron_it_is_a": "doublet"}}, "attachment": {"vertical_electron_affinity": {"eV": {"ωB97M-V": 2.08, "PBE0-D3(BJ)": 2.17, "r²SCAN-D4": 2.23, "B2GP-PLYP-D3(BJ)": 2.08, "CCSD(T)": 2.1}, "agreement": "They agree on its sign, and span 0.15 eV (7% of ωB97M-V's).", "of_which_eV": {"spin–orbit": 0.0}}, "adiabatic_electron_affinity": {"eV": {"ωB97M-V": 2.15, "PBE0-D3(BJ)": 2.22, "r²SCAN-D4": 2.29, "B2GP-PLYP-D3(BJ)": 2.18, "CCSD(T)": 2.23}, "agreement": "They agree on its sign, and span 0.14 eV (7% of ωB97M-V's).", "of_which_eV": {"zero-point": 0.01, "spin–orbit": -0.01}}, "anion's_vertical_detachment_energy": {"eV": {"ωB97M-V": 2.31, "PBE0-D3(BJ)": 2.38, "r²SCAN-D4": 2.43, "B2GP-PLYP-D3(BJ)": 2.27, "CCSD(T)": 2.3}, "agreement": "They agree on its sign, and span 0.16 eV (7% of ωB97M-V's).", "of_which_eV": {"spin–orbit": 0.0}}, "the_ion's_relaxation_from_the_neutral's_structure_in_ωB97M-V_eV": -0.07, "the_extra_electron's_orbital_in_the_relaxed_anion_in_ωB97M-V": {"percent_on": {"Hf 5d": 51, "Hf 6s": 39, "beyond the free atoms' filled and partly filled shells": 7}, "rms_radius_Å": 1.8, "without_that_electron_it_is_a": "singlet"}}, "breaking": {"a_threshold_is": "The least energy that an electron has to bring, for two parts at rest in their lowest forms. An ion can appear later than that, since no barrier or rate of breaking is calculated, and attachment happens only at the molecule's resonances, which aren't calculated either. A negative threshold means that the step gives out energy. To break a bond into neutrals or an ion pair, an electron usually has to excite the molecule first, which can take several eV more than the energy given. Only the breaks that are listed were calculated, and another, such as one within a ligand or the loss of H2 or HX, may need less.", "breaks": [{"parts": [{"species": "HfBr2", "name": "hafnium dibromide", "spins": {"HfBr2": "singlet", "HfBr2⁺": "doublet", "HfBr2⁻": "doublet"}, "in_ωB97M-V_eV": {"adiabatic ionisation energy": 7.57, "adiabatic electron affinity": 1.35}}, {"species": "O", "name": "oxygen atom", "spins": {"O": "triplet", "O⁺": "quartet", "O⁻": "doublet"}, "in_ωB97M-V_eV": {"adiabatic ionisation energy": 13.79, "adiabatic electron affinity": 1.47}}], "thresholds": [{"bond dissociation energy at 0 K": "HfOBr2 → HfBr2 + O", "eV": {"ωB97M-V": 7.16, "PBE0-D3(BJ)": 7.23, "r²SCAN-D4": 7.51, "B2GP-PLYP-D3(BJ)": 7.43, "CCSD(T)": 7.33}, "agreement": "They agree on its sign, and span 0.35 eV (5% of ωB97M-V's).", "of_which_eV": {"zero-point": -0.08, "spin–orbit": -0.01}}, {"dissociative ionisation": "e⁻ + HfOBr2 → HfBr2⁺ + O + 2 e⁻", "eV": {"ωB97M-V": 14.73, "PBE0-D3(BJ)": 14.52, "r²SCAN-D4": 14.75, "B2GP-PLYP-D3(BJ)": 14.75, "CCSD(T)": 14.83}, "agreement": "They agree on its sign, and span 0.31 eV (2% of ωB97M-V's).", "of_which_eV": {"zero-point": -0.07, "spin–orbit": 0.02}, "dissociation_energy_of_HfOBr2⁺_into_these_in_ωB97M-V_eV": 4.53}, {"dissociative ionisation": "e⁻ + HfOBr2 → HfBr2 + O⁺ + 2 e⁻", "eV": {"ωB97M-V": 20.95, "PBE0-D3(BJ)": 21.06, "r²SCAN-D4": 21.2, "B2GP-PLYP-D3(BJ)": 21.07, "CCSD(T)": 20.83}, "agreement": "They agree on its sign, and span 0.37 eV (2% of ωB97M-V's).", "of_which_eV": {"zero-point": -0.08, "spin–orbit": -0.01}, "dissociation_energy_of_HfOBr2⁺_into_these_in_ωB97M-V_eV": 10.74}, {"dissociative attachment": "e⁻ + HfOBr2 → HfBr2⁻ + O", "eV": {"ωB97M-V": 5.81, "PBE0-D3(BJ)": 5.88, "r²SCAN-D4": 6.21, "B2GP-PLYP-D3(BJ)": 6.0, "CCSD(T)": 5.89}, "agreement": "They agree on its sign, and span 0.40 eV (7% of ωB97M-V's).", "of_which_eV": {"zero-point": -0.08, "spin–orbit": -0.06}, "dissociation_energy_of_HfOBr2⁻_into_these_in_ωB97M-V_eV": 7.97}, {"dissociative attachment": "e⁻ + HfOBr2 → HfBr2 + O⁻", "eV": {"ωB97M-V": 5.69, "PBE0-D3(BJ)": 5.86, "r²SCAN-D4": 6.02, "B2GP-PLYP-D3(BJ)": 6.05, "CCSD(T)": 5.94}, "agreement": "They agree on its sign, and span 0.36 eV (6% of ωB97M-V's).", "of_which_eV": {"zero-point": -0.08, "spin–orbit": -0.01}, "dissociation_energy_of_HfOBr2⁻_into_these_in_ωB97M-V_eV": 7.85}, {"ion pair": "e⁻ + HfOBr2 → HfBr2⁺ + O⁻ + e⁻", "eV": {"ωB97M-V": 13.26, "PBE0-D3(BJ)": 13.15, "r²SCAN-D4": 13.26, "B2GP-PLYP-D3(BJ)": 13.37, "CCSD(T)": 13.44}, "agreement": "They agree on its sign, and span 0.29 eV (2% of ωB97M-V's).", "of_which_eV": {"zero-point": -0.07, "spin–orbit": 0.02}}]}, {"parts": [{"species": "HfOBr", "name": "bromooxohafnium", "spins": {"HfOBr": "doublet", "HfOBr⁺": "singlet", "HfOBr⁻": "singlet"}, "in_ωB97M-V_eV": {"adiabatic ionisation energy": 7.57, "adiabatic electron affinity": 2.03}}, {"species": "Br", "name": "bromine atom", "spins": {"Br": "doublet", "Br⁺": "triplet", "Br⁻": "singlet"}, "in_ωB97M-V_eV": {"adiabatic ionisation energy": 11.71, "adiabatic electron affinity": 3.23}}], "thresholds": [{"bond dissociation energy at 0 K": "HfOBr2 → HfOBr + Br", "eV": {"ωB97M-V": 4.33, "PBE0-D3(BJ)": 4.27, "r²SCAN-D4": 4.35, "B2GP-PLYP-D3(BJ)": 4.34, "CCSD(T)": 4.32}, "agreement": "They agree on its sign, and span 0.08 eV (2% of ωB97M-V's).", "of_which_eV": {"zero-point": -0.02, "spin–orbit": -0.14}}, {"dissociative ionisation": "e⁻ + HfOBr2 → HfOBr⁺ + Br + 2 e⁻", "eV": {"ωB97M-V": 11.89, "PBE0-D3(BJ)": 11.89, "r²SCAN-D4": 11.98, "B2GP-PLYP-D3(BJ)": 11.91, "CCSD(T)": 11.89}, "agreement": "They agree on its sign, and span 0.09 eV (1% of ωB97M-V's).", "of_which_eV": {"zero-point": -0.02, "spin–orbit": -0.15}, "dissociation_energy_of_HfOBr2⁺_into_these_in_ωB97M-V_eV": 1.68}, {"dissociative ionisation": "e⁻ + HfOBr2 → HfOBr + Br⁺ + 2 e⁻", "eV": {"ωB97M-V": 16.04, "PBE0-D3(BJ)": 16.02, "r²SCAN-D4": 16.17, "B2GP-PLYP-D3(BJ)": 16.01, "CCSD(T)": 16.0}, "agreement": "They agree on its sign, and span 0.17 eV (1% of ωB97M-V's).", "of_which_eV": {"zero-point": -0.02, "spin–orbit": -0.19}, "dissociation_energy_of_HfOBr2⁺_into_these_in_ωB97M-V_eV": 5.83}, {"dissociative attachment": "e⁻ + HfOBr2 → HfOBr⁻ + Br", "eV": {"ωB97M-V": 2.29, "PBE0-D3(BJ)": 2.45, "r²SCAN-D4": 2.69, "B2GP-PLYP-D3(BJ)": 2.41, "CCSD(T)": 2.16}, "agreement": "They agree on its sign, and span 0.53 eV (23% of ωB97M-V's).", "of_which_eV": {"zero-point": -0.03, "spin–orbit": -0.12}, "dissociation_energy_of_HfOBr2⁻_into_these_in_ωB97M-V_eV": 4.45}, {"dissociative attachment": "e⁻ + HfOBr2 → HfOBr + Br⁻", "eV": {"ωB97M-V": 1.1, "PBE0-D3(BJ)": 1.01, "r²SCAN-D4": 1.03, "B2GP-PLYP-D3(BJ)": 1.11, "CCSD(T)": 1.06}, "agreement": "They agree on its sign, and span 0.10 eV (9% of ωB97M-V's).", "of_which_eV": {"zero-point": -0.02, "spin–orbit": 0.02}, "dissociation_energy_of_HfOBr2⁻_into_these_in_ωB97M-V_eV": 3.25}, {"ion pair": "e⁻ + HfOBr2 → HfOBr⁺ + Br⁻ + e⁻", "eV": {"ωB97M-V": 8.66, "PBE0-D3(BJ)": 8.63, "r²SCAN-D4": 8.65, "B2GP-PLYP-D3(BJ)": 8.68, "CCSD(T)": 8.63}, "agreement": "They agree on its sign, and span 0.05 eV (1% of ωB97M-V's).", "of_which_eV": {"zero-point": -0.02, "spin–orbit": 0.01}}]}], "notes": ["In ωB97M-V the lowest dissociative ionisation here is e⁻ + HfOBr2 → HfOBr⁺ + Br + 2 e⁻, at 11.89 eV. It's the lowest in the other methods too.", "In ωB97M-V the lowest dissociative attachment here is e⁻ + HfOBr2 → HfOBr + Br⁻, at 1.10 eV. It's the lowest in the other methods too."]}, "structures": [{"species": "HfOBr2", "spin": "singlet", "starts_relaxed": {"by the learned potential": 16, "by DFT": 5}, "in_ωB97X-D3(BJ)": {"parts": [{"part": "Hf", "count": 1, "Hirshfeld_charge_e": 0.87}, {"part": "O", "count": 1, "distances_Å": {"Hf–O": 1.739}, "Hirshfeld_charge_e": -0.47}, {"part": "Br", "count": 2, "distances_Å": {"Hf–Br": 2.513}, "Hirshfeld_charge_e": -0.2}], "angles_degrees": {"Br–Hf–Br": [126], "Br–Hf–O": [115]}, "zero_point_energy_eV": 0.11, "harmonic_wavenumbers_cm⁻¹": "26 71 173 239 293 971", "atoms_Å": "Hf 0.000 0.000 0.000; O -0.645 1.083 -1.197; Br 0.856 1.114 2.084; Br 0.720 -2.244 -0.874"}}, {"species": "HfOBr2⁺", "spin": "doublet", "⟨S²⟩_in_ωB97M-V": 0.76, "starts_relaxed": {"by the learned potential": 20, "by DFT": 8}, "in_ωB97X-D3(BJ)": {"parts": [{"part": "Hf", "count": 1, "Hirshfeld_charge_e": 1.06, "Hirshfeld_spin": 0.01}, {"part": "O", "count": 1, "distances_Å": {"Hf–O": 1.918}, "Hirshfeld_charge_e": -0.14, "Hirshfeld_spin": 0.9}, {"part": "Br", "count": 2, "distances_Å": {"Hf–Br": 2.397}, "Hirshfeld_charge_e": 0.04, "Hirshfeld_spin": 0.04}], "angles_degrees": {"Br–Hf–Br": [115], "Br–Hf–O": [107]}, "zero_point_energy_eV": 0.097, "harmonic_wavenumbers_cm⁻¹": "62 82 118 298 326 684", "atoms_Å": "Hf 0.000 0.000 0.000; O -0.667 1.357 -1.179; Br 1.042 1.134 1.837; Br 1.479 -1.373 -1.293"}}, {"species": "HfOBr2⁻", "spin": "doublet", "⟨S²⟩_in_ωB97M-V": 0.75, "starts_relaxed": {"by the learned potential": 20, "by DFT": 8}, "in_ωB97X-D3(BJ)": {"parts": [{"part": "Hf", "count": 1, "Hirshfeld_charge_e": 0.28, "Hirshfeld_spin": 0.93}, {"part": "O", "count": 1, "distances_Å": {"Hf–O": 1.773}, "Hirshfeld_charge_e": -0.57, "Hirshfeld_spin": 0.0}, {"part": "Br", "count": 2, "distances_Å": {"Hf–Br": 2.595}, "Hirshfeld_charge_e": -0.35, "Hirshfeld_spin": 0.03}], "angles_degrees": {"Br–Hf–Br": [125], "Br–Hf–O": [114]}, "zero_point_energy_eV": 0.099, "harmonic_wavenumbers_cm⁻¹": "34 66 157 197 242 898", "atoms_Å": "Hf 0.000 0.000 0.000; O -1.199 0.987 -0.856; Br 0.467 0.751 2.440; Br 0.159 -2.450 -0.840"}}], "notes_on_the_results": {"doubts": ["In ωB97M-V, HfBr2 is a mixture of spins (⟨S²⟩ is 0.19, against 0.00 for a pure singlet), and no energy is corrected for that."]}, "run_times": ["search over shapes, conformers and spins, with the learned potential OrbMol-v2, 2 runs (3 to 4 atoms): 10 to 17 s each on 4 vCPUs (AMD EPYC).", "ωB97X-D3(BJ) relaxations of a neutral species, with its vibrations, and its single points in four functionals and with spin–orbit coupling, and its ions at that structure, its Hartree–Fock orbitals and its dipole in small fields, in PySCF (4 atoms): 517 s on 8 vCPUs (AMD EPYC).", "CCSD(T) in a quadruple-zeta basis, in PySCF, 12 runs (3 to 4 atoms): 99 to 1,066 s each on 8 vCPUs (AMD EPYC, Intel Xeon).", "search over the ions' shapes, conformers and spins, with the learned potential OrbMol-v2, 3 runs (3 to 4 atoms): 13 to 21 s each on 4 vCPUs (AMD EPYC).", "ωB97X-D3(BJ) relaxations of a cation, with its vibrations, and its single points in four functionals and with spin–orbit coupling, in PySCF (4 atoms): 586 s on 8 vCPUs (Intel Xeon).", "ωB97X-D3(BJ) relaxations of an anion, with its vibrations, and its single points in four functionals and with spin–orbit coupling, in PySCF (4 atoms): 512 s on 8 vCPUs (Intel Xeon).", "ωB97X-D3(BJ) relaxations of a neutral species, with its vibrations, and its single points in four functionals and with spin–orbit coupling, and its ions at that structure, its Hartree–Fock orbitals and its dipole in small fields, in PySCF, 4 runs (1 to 3 atoms): 18 to 837 s each on 4 vCPUs (AMD EPYC, Intel Xeon).", "ωB97X-D3(BJ) relaxations of a cation, with its vibrations, and its single points in four functionals and with spin–orbit coupling, in PySCF, 4 runs (1 to 3 atoms): 7 to 650 s each on 4 vCPUs (AMD EPYC).", "ωB97X-D3(BJ) relaxations of an anion, with its vibrations, and its single points in four functionals and with spin–orbit coupling, in PySCF, 4 runs (1 to 3 atoms): 10 to 735 s each on 4 vCPUs (AMD EPYC).", "CCSD(T) in a quadruple-zeta basis, in PySCF, 6 runs (1 atoms): 5 to 16 s each on 4 vCPUs (AMD EPYC)."]}